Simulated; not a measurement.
{"property": "hyperfine couplings of a paramagnetic defect, as ESR and ENDOR would see them", "host": "polar orthorhombic HfO₂", "formula": "HfO2", "defect": "N on a site of O next to a vacancy of O", "symbol": "N_O–v_O", "charge": 0, "spin_S": "1/2", "lies_on": "site 1 of O's 2 kinds (3 Hf at a mean 2.10 Å in the crystal) and site 2 of O's 2 kinds (4 Hf at a mean 2.18 Å in the crystal)", "method": "Every coupling is calculated by DFT, and not measured, in the plane-wave PAW program VASP 6.6.1 (a patched build), with the tensors as in Szász, Hornos, Marsman and Gali (Phys. Rev. B 88, 075202). Each is under its method's name: the screened hybrid HSE06; DD-PBE0, an unscreened hybrid with a share of 1/ε∞ = 0.212 of exact exchange (with ε∞ from r²SCAN in our DFT code); the meta-GGA r²SCAN; or the GGA PBEsol. With less exact exchange a trapped carrier tends to spread further. The cell has 144 sites, on r²SCAN's lattice from our DFT code, with the Γ point alone, a cutoff of 400 eV and the PAW files Hf_sv, N and O. The starting structure and the spin came from an earlier search over sites, shapes and spins, in r²SCAN and HSE06 in our DFT code. HSE06 relaxed it at that spin, aiming at forces under 0.05 eV/Å. Each method was then made self-consistent at that one structure and spin, from HSE06's orbitals. The contact term includes VASP's perturbative term for the core's polarisation at N and O, which VASP finds with a GGA's potential in every method. It leaves out the frozen core's polarisation at Hf. No quadrupole coupling is given for Hf, as the field gradient there depends too much on the PAW file or on spin–orbit coupling. The calculation is scalar-relativistic, with no spin–orbit coupling, and so has no g shift and no orbital term. It has no vibrations either. Nuclear spins, moments and abundances are from EasySpin's table, after Stone (IAEA INDC(NDS)-0658 and 0650).", "lab_check": "Couplings of a host's own d metal, or of a guest like it, with spin in its d shell are hardly checked, and may be as poor as those of other transition metals. For transition-metal guests' own nuclei, the method missed its check against 28 measured couplings: HSE06's median error in a coupling's size was 39%, with 8 within 30%. DD-PBE0's was 39%, r²SCAN's 51% and PBEsol's 48%. Even the 16 d³ and d⁵ ions of V to Fe, which have little orbital moment, were all too small in size in HSE06, by 30 to 57%. The 5 d⁷ and d⁸ ions of Co, Ni and Cu, whose orbital term is left out, were all too large, by 15 to 216%. For nuclei other than transition-metal guests' own, the method passed its check against 73 measured couplings of 45 centres: HSE06's median error in a coupling's size was 7%, with 65 within 30%. DD-PBE0's was 7%, r²SCAN's 10% and PBEsol's 19%. HSE06's median error in 16 measured quadrupole couplings' sizes was 8%, and 58 of 71 centres had the point group of their source's model. Signs weren't checked, and many of the measured values were read from abstracts or from others' tables. Another 8 measured centres have no finished calculation.", "known_error": "In tests in HSE06 on a few centres, the largest coupling of the atom with the most spin changed by up to 7% in a cell twice as large (5 centres, in SiC, AlN, Si₃N₄ and HfO₂), by up to 3% with a higher cutoff and finer grids (9 centres), and by under 1% when relaxed further (10). In the first two of those tests, weaker couplings changed by up to 11% and 6%. All of those were at the Γ point. For five more centres in smaller cells of InGaZnO₄, In₂O₃ and ZnO, three of them at a mean-value point, the higher cutoff and finer grids changed none by over 4%. In narrower gaps the spin reaches further, and the errors are larger: for Se⁺ in Si, in PBEsol, 512 sites on a mesh changed the nearest Si's coupling by about 20%, and a weaker one by over a factor of two. Each PAW file was tested on a few small radicals or free ions, against all-electron X2C in PySCF in the same functional, with the coupling's operator by our own code. Each isotope below has VASP's error in a for the worst test with s-like spin, and for the worst with pure p or d spin, whose a comes from polarisation alone, where there was such a test. Those errors are percentages of the all-electron HSE06 value, and a positive one lies on the side away from zero. With p or d spin, much of r²SCAN's and PBEsol's difference from HSE06 in a is this error in the core's treatment, so b and the atoms' spins compare the functionals more fairly. The field gradients weren't tested in that way. Quadrupole couplings of B, Zn, Ga, Ge and In may be somewhat off. Searching 61 defects again, with three times the random moves, found a lower state at 7 of their 183 stable charges (4%).", "definitions": "Couplings are for H = S·A·I, with the state's whole spin S, and include the sign of the isotope's magnetic moment. The isotropic part a is the contact term. The axial part b is half of the dipolar principal value of largest size, so an axial tensor has a + 2b along its axis and a − b across it. At g = 2, 28.0 MHz splits a line by 1 mT. Vzz is the electric field gradient's principal value of largest size, and η is |Vxx − Vyy|/|Vzz|. In the methods other than HSE06, b and Vzz are from the principal values whose axes lie nearest to HSE06's. An atom's spin is the net spin, in electrons, of all the space that is nearer to it than to any other atom, so a vacancy's is shared among its neighbours. The parts by angular momentum are those within its PAW sphere, which misses much of a diffuse orbital and can take in some of a neighbour's. Places are in Å from the defect's middle. They and the axes are in the Cartesian frame of the primitive cell below. A small v is a vacancy.", "notes": ["Spin lies in the d shell of Hf. Except in high-spin d⁵ and octahedral d³, the missing orbital term can change its couplings by up to a factor of three, or even their sign.", "In the search for starts this host's cell held electrons even around isovalent Zr, so a weakly held electron may be partly the host's own."], "structure_in_HSE06": {"in_words": "One N lies on a 4-fold site of O, with 4 Hf at 2.07 to 2.21 Å and 3 O at 2.58 to 2.65 Å. A 3-fold site of O is empty, 2.35 Å from the N.", "atoms_as_element_x_y_z_spin": ["N -0.34 -1.09 -0.27 0.06", "Hf -1.49 0.04 1.02 0.14", "Hf 0.87 0.02 -1.63 0.16", "Hf 1.25 2.88 1.02 0.29", "Hf -1.71 -2.19 -1.49 0.01", "Hf 1.17 -2.17 0.94 0.00", "O -0.21 -1.28 2.30 0.01", "O -0.18 -1.28 -2.88 0.00", "O 2.87 1.78 0.27 0.05", "O 2.30 -0.84 -0.31 0.02", "O -2.23 1.77 0.24 0.04", "O -3.05 -0.91 -0.26 0.00", "O -0.85 1.12 2.75 0.05", "O -0.33 3.72 -0.27 0.03", "O -0.85 1.11 -2.30 0.03", "O 0.32 -3.91 0.27 0.00", "O -2.30 -3.24 0.29 0.00"]}, "spin_on_all_atoms_by_element": {"HSE06": {"Hf": 0.63, "N": 0.06, "O": 0.31}, "DD-PBE0": {"Hf": 0.62, "N": 0.06, "O": 0.31}, "r²SCAN": {"Hf": 0.63, "N": 0.06, "O": 0.31}, "PBEsol": {"Hf": 0.62, "N": 0.06, "O": 0.32}}, "isotopes": {"¹⁴N": {"I": "1", "γ/2π_MHz/T": 3.078, "Q_barn": 0.02044, "natural_abundance_percent": 99.632, "tests_on_radicals": {"with s-like spin": {"all_electron_a_in_HSE06_MHz": 127, "VASP's_error_percent": {"HSE06": 2, "r²SCAN": 13, "PBEsol": 5}}, "with pure p spin": {"all_electron_a_in_HSE06_MHz": 26.2, "VASP's_error_percent": {"HSE06": 6, "r²SCAN": 67, "PBEsol": 22}}, "VASP's_error_in_b_in_HSE06_percent": 3}}, "¹⁷⁷Hf": {"I": "7/2", "γ/2π_MHz/T": 1.728, "Q_barn": 3.37, "natural_abundance_percent": 18.6, "tests_on_radicals": {"with pure d spin": "none", "with s-like spin": {"all_electron_a_in_HSE06_MHz": 511, "VASP's_error_percent": {"HSE06": 10, "r²SCAN": 10, "PBEsol": 12}}, "VASP's_error_in_b_in_HSE06_percent": -7}}, "¹⁷O": {"I": "5/2", "γ/2π_MHz/T": -5.774, "Q_barn": -0.0256, "natural_abundance_percent": 0.038, "tests_on_radicals": {"with s-like spin": {"all_electron_a_in_HSE06_MHz": -275, "VASP's_error_percent": {"HSE06": 3, "r²SCAN": 15, "PBEsol": 6}}, "with pure p spin": {"all_electron_a_in_HSE06_MHz": -58.8, "VASP's_error_percent": {"HSE06": 5, "r²SCAN": 69, "PBEsol": 19}}, "VASP's_error_in_b_in_HSE06_percent": 2}}}, "about_the_shells": "No symmetry was imposed on the runs. The approximate point group has those of the crystal's operations that keep the nearby atoms within 0.07 Å (0.2 Å in a flexible network, if its bonds match), and the main spins and their couplings within 15%, in HSE06 or on a mesh if one was run. Spins and tensors are averaged over it, since the supercell and its k-point often have less symmetry than the defect. Where they split like nuclei by more than that, the group found is too low. A shell is the nuclei of one element that lie about as far from the defect's middle and whose principal values match within about 5% of the largest, by symmetry or by chance. Its values are their mean, and its place, neighbours and axis are those of one of them. Only the defect's own atoms, those with the most spin and the most strongly coupled are given, and none that lies nearly as close to the defect's image in the next cell. The values are for one frozen structure, whose spin can be gathered on fewer atoms than ESR finds. A real centre that hops or tunnels between like distortions shows their average, and one on another of the host's sites may differ.", "approximate_point_group": "C1", "shells": [{"nucleus": "¹⁴N", "count": 1, "role": "the defect's own", "place_Å": "-0.34 -1.09 -0.27", "from_the_nearest_atom_with_the_most_spin_Å": 4.47, "neighbours": "4 Hf at 2.07 to 2.21 Å", "spin_on_each_atom": {"HSE06": 0.063, "DD-PBE0": 0.063, "r²SCAN": 0.064, "PBEsol": 0.061}, "spin_in_its_sphere_in_HSE06": {"s": 0.002, "p": 0.02}, "isotropic_a_MHz": {"HSE06": 4.54, "DD-PBE0": 4.48, "r²SCAN": 6.19, "PBEsol": 3.69}, "core's_part_of_a_in_HSE06_MHz": -1.54, "axial_b_MHz": {"HSE06": 1.92, "DD-PBE0": 1.93, "r²SCAN": 2.09, "PBEsol": 1.78}, "principal_values_in_HSE06_MHz": [8.38, 2.65, 2.59], "axis_of_b_in_HSE06": "0.48 0.80 0.37", "quadrupole_coupling_eQVzz/h_MHz": {"HSE06": -0.75, "DD-PBE0": -0.75, "r²SCAN": -0.77, "PBEsol": -0.72}, "η_in_HSE06": 0.93}, {"nucleus": "¹⁷⁷Hf", "count": 1, "role": "the one with the most spin in HSE06", "place_Å": "1.25 2.88 1.02", "neighbours": "6 O at 2.10 to 2.21 Å", "spin_on_each_atom": {"HSE06": 0.286, "DD-PBE0": 0.283, "r²SCAN": 0.286, "PBEsol": 0.264}, "spin_in_its_sphere_in_HSE06": {"s": 0.007, "p": 0.009, "d": 0.09}, "isotropic_a_MHz": {"HSE06": 239, "DD-PBE0": 238, "r²SCAN": 243, "PBEsol": 233}, "axial_b_MHz": {"HSE06": 15.0, "DD-PBE0": 15.1, "r²SCAN": 14.4, "PBEsol": 14.5}, "principal_values_in_HSE06_MHz": [269, 225, 223], "axis_of_b_in_HSE06": "0.55 0.78 0.31"}, {"nucleus": "¹⁷⁷Hf", "count": 1, "place_Å": "0.87 0.02 -1.63", "from_the_nearest_atom_with_the_most_spin_Å": 3.92, "neighbours": "5 O at 2.08 to 2.19 Å and 1 N at 2.12 Å", "spin_on_each_atom": {"HSE06": 0.161, "DD-PBE0": 0.161, "r²SCAN": 0.16, "PBEsol": 0.159}, "spin_in_its_sphere_in_HSE06": {"s": 0.002, "p": 0.004, "d": 0.061}, "isotropic_a_MHz": {"HSE06": 57.6, "DD-PBE0": 58.6, "r²SCAN": 60.8, "PBEsol": 68.4}, "axial_b_MHz": {"HSE06": 6.87, "DD-PBE0": 6.97, "r²SCAN": 6.5, "PBEsol": 7.08}, "principal_values_in_HSE06_MHz": [71.4, 51.7, 49.8], "axis_of_b_in_HSE06": "0.02 0.73 0.68"}, {"nucleus": "¹⁷⁷Hf", "count": 1, "place_Å": "-1.49 0.04 1.02", "from_the_nearest_atom_with_the_most_spin_Å": 3.94, "neighbours": "5 O at 2.03 to 2.24 Å and 1 N at 2.07 Å", "spin_on_each_atom": {"HSE06": 0.136, "DD-PBE0": 0.135, "r²SCAN": 0.133, "PBEsol": 0.133}, "spin_in_its_sphere_in_HSE06": {"s": 0.001, "p": 0.003, "d": 0.047}, "isotropic_a_MHz": {"HSE06": 30.1, "DD-PBE0": 30.7, "r²SCAN": 30.4, "PBEsol": 37.5}, "axial_b_MHz": {"HSE06": 5.78, "DD-PBE0": 5.86, "r²SCAN": 5.53, "PBEsol": 6.05}, "principal_values_in_HSE06_MHz": [41.7, 25.5, 23.1], "axis_of_b_in_HSE06": "0.77 0.59 -0.26"}, {"nucleus": "¹⁷⁷Hf", "count": 1, "place_Å": "-1.71 -2.19 -1.49", "from_the_nearest_atom_with_the_most_spin_Å": 6.39, "neighbours": "6 O at 2.06 to 2.26 Å and 1 N at 2.14 Å", "spin_on_each_atom": {"HSE06": 0.01, "DD-PBE0": 0.01, "r²SCAN": 0.011, "PBEsol": 0.011}, "spin_in_its_sphere_in_HSE06": {"s": 0.001, "p": 0.001, "d": 0.008}, "isotropic_a_MHz": {"HSE06": 26.4, "DD-PBE0": 26.9, "r²SCAN": 27.3, "PBEsol": 28.7}, "axial_b_MHz": {"HSE06": 0.87, "DD-PBE0": 0.89, "r²SCAN": 0.9, "PBEsol": 0.89}, "principal_values_in_HSE06_MHz": [28.1, 25.8, 25.2], "axis_of_b_in_HSE06": "0.83 0.25 0.50"}, {"nucleus": "¹⁷O", "count": 1, "place_Å": "-0.85 1.12 2.75", "from_the_nearest_atom_with_the_most_spin_Å": 3.23, "neighbours": "3 Hf at 2.04 to 2.13 Å", "spin_on_each_atom": {"HSE06": 0.05, "DD-PBE0": 0.051, "r²SCAN": 0.05, "PBEsol": 0.05}, "spin_in_its_sphere_in_HSE06": {"s": 0.002, "p": 0.017}, "isotropic_a_MHz": {"HSE06": -14.2, "DD-PBE0": -14.1, "r²SCAN": -16.4, "PBEsol": -12.8}, "core's_part_of_a_in_HSE06_MHz": 2.87, "axial_b_MHz": {"HSE06": -3.9, "DD-PBE0": -3.92, "r²SCAN": -4.25, "PBEsol": -3.54}, "principal_values_in_HSE06_MHz": [-22.0, -10.4, -10.3], "axis_of_b_in_HSE06": "-0.68 -0.23 0.70", "quadrupole_coupling_eQVzz/h_MHz": {"HSE06": 1.46, "DD-PBE0": 1.42, "r²SCAN": 1.34, "PBEsol": 1.21}, "η_in_HSE06": 0.77}, {"nucleus": "¹⁷O", "count": 1, "place_Å": "2.44 4.15 2.24", "from_the_nearest_atom_with_the_most_spin_Å": 2.13, "neighbours": "4 Hf at 2.13 to 2.29 Å", "spin_on_each_atom": {"HSE06": 0.014, "DD-PBE0": 0.014, "r²SCAN": 0.015, "PBEsol": 0.015}, "spin_in_its_sphere_in_HSE06": {"s": 0.002, "p": 0.009}, "isotropic_a_MHz": {"HSE06": -14.1, "DD-PBE0": -14.0, "r²SCAN": -15.2, "PBEsol": -13.8}, "core's_part_of_a_in_HSE06_MHz": 1.41, "axial_b_MHz": {"HSE06": -2.07, "DD-PBE0": -2.09, "r²SCAN": -2.23, "PBEsol": -2.0}, "principal_values_in_HSE06_MHz": [-18.2, -12.0, -12.0], "axis_of_b_in_HSE06": "0.65 0.43 0.63", "quadrupole_coupling_eQVzz/h_MHz": {"HSE06": -1.17, "DD-PBE0": -1.16, "r²SCAN": -1.19, "PBEsol": -1.11}, "η_in_HSE06": 0.76}, {"nucleus": "¹⁷O", "count": 1, "place_Å": "2.87 1.78 0.27", "from_the_nearest_atom_with_the_most_spin_Å": 2.1, "neighbours": "3 Hf at 2.06 to 2.15 Å", "spin_on_each_atom": {"HSE06": 0.046, "DD-PBE0": 0.046, "r²SCAN": 0.046, "PBEsol": 0.044}, "spin_in_its_sphere_in_HSE06": {"s": 0.001, "p": 0.013}, "isotropic_a_MHz": {"HSE06": -11.4, "DD-PBE0": -11.3, "r²SCAN": -13.1, "PBEsol": -9.95}, "core's_part_of_a_in_HSE06_MHz": 2.24, "axial_b_MHz": {"HSE06": -3.17, "DD-PBE0": -3.18, "r²SCAN": -3.53, "PBEsol": -2.82}, "principal_values_in_HSE06_MHz": [-17.7, -8.38, -8.08], "axis_of_b_in_HSE06": "0.79 0.55 0.27", "quadrupole_coupling_eQVzz/h_MHz": {"HSE06": 1.23, "DD-PBE0": 1.19, "r²SCAN": 1.07, "PBEsol": 0.96}, "η_in_HSE06": 0.57}], "agreement_between_methods": {"about": "Each is against HSE06. The overlap is 1 − Σ|s − s′|/Σ(|s| + |s′|) over all atoms, and is 1 where their spins are the same. The counts and the mean are over the shells above that have a principal value of 5 MHz or more in HSE06, and the mean is of the changes' sizes, in the principal value whose axis lies nearest to that of HSE06's largest. DD-PBE0 has nearly HSE06's share of exact exchange in this host, so their agreement is little test.", "DD-PBE0": {"overlap_of_the_atoms'_spins": 1.0, "shells_with_the_same_sign_of_a": "8 of 8", "same_strongest_shell": true, "mean_change_in_the_largest_principal_value_percent": 1}, "r²SCAN": {"overlap_of_the_atoms'_spins": 0.99, "shells_with_the_same_sign_of_a": "8 of 8", "same_strongest_shell": true, "mean_change_in_the_largest_principal_value_percent": 8}, "PBEsol": {"overlap_of_the_atoms'_spins": 0.96, "shells_with_the_same_sign_of_a": "8 of 8", "same_strongest_shell": true, "mean_change_in_the_largest_principal_value_percent": 10}}, "host_crystal": {"space_group": "Pca2_1", "primitive_cell_Å": ["0.0000 5.0301 0.0000", "0.0000 0.0000 5.0588", "5.2461 0.0000 0.0000"], "supercell_matrix": [[-2, 1, -1], [1, -2, -1], [-1, -2, 1]], "nearest_image_Å": 12.4}, "run_times": ["a rough start in PBEsol or PBEsol+U, an HSE06 relaxation, and the couplings in HSE06 and then in the three other methods, in VASP (143 atoms): 6,471 s on 16 vCPUs (AMD EPYC)."]}